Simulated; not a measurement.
{"formula": "Cs3ThF7", "space_group": "Cm", "property": "effective masses", "method": {"name": "r²SCAN without spin–orbit coupling or phonons, as the bare bands' conductivity masses, averaged over each edge's carriers at 300 K", "program": "The DFT code and BoltzTraP2 26.3.1"}, "notes": ["A carrier's mass is the harmonic mean over directions.", "The distance to the next band is the least at one k-point, among the states within 0.1 eV of the edge.", "A density-of-states mass gives the effective density of states at 300 K, and can lie under the conductivity mass where a band isn't parabolic.", "Values are capped at 50 mₑ. A heavier mass is only rough, and the interpolation's noise can make it far too light.", "In reality an actinide's 5f bands are much changed by spin–orbit coupling and by correlation, which are left out, so the figures for any edge that is made of them are only a rough guide.", "The remaining notes are on the crystal's structure and ground state.", "The gap of a halide in r²SCAN is typically 25 to 35% too narrow, by our tests.", "With spin–orbit coupling a gap in r²SCAN is usually too narrow, so it needn't be nearer the real one than the gap without."], "caution": "Some of these results are doubtful; see the notes after them.", "structure": {"cell": {"a": 9.493, "b": 9.069, "c": 7.765, "beta": 124.23}, "sites": [["Cs", "2a", 0, 0, 0], ["Cs", "4b", 0.0022, 0.2627, 0.5067], ["Th", "2a", 0.4566, 0, 0.9739], ["F", "2a", 0.1615, 0, 0.7665], ["F", "2a", 0.3694, 0, 0.1963], ["F", "2a", 0.6287, 0, 0.8538], ["F", "4b", 0.1292, 0.3252, 0.213], ["F", "4b", 0.3748, 0.2107, 0.7756]], "relaxed_in": "r²SCAN", "starting_structure": "a calculated one from the Alexandria database"}, "values": {"electron_mass_mₑ": 0.62, "electron_masses_by_direction_mₑ": {"along b": 0.57, "at 9° from c": 0.6, "at 9° from the normal to the bc plane": 0.7}, "electron_density_of_states_mass_mₑ": 0.61, "effective_density_of_conduction_states_at_300_K_per_cm3": 1.2e+19, "conduction_bottom_at": "Γ", "distance_to_the_next_conduction_band_eV": 0.94, "hole_mass_mₑ": 30, "hole_masses_by_direction_mₑ": {"at 10° from [101]": 17, "along b": 39, "at 4° from [10−1]": "over 50"}, "hole_density_of_states_mass_mₑ": 19, "effective_density_of_valence_states_at_300_K_per_cm3": 2.2e+21, "valence_top_at": "Γ", "distance_to_the_next_valence_band_eV": 0.0}, "ground_state": {"method": "r²SCAN", "program": "dft", "energy_above_hull_meV_per_atom": 17, "magnetic_order": "none"}, "notes_on_the_results": {"notes": ["Holes, whose edge lies at Γ: 16.9 mₑ at 10° from [101], 38.9 along b and 69 at 4° from [10−1], with a harmonic mean of 30.2. Their density-of-states mass, with all bands and valleys, is 19.4 mₑ. At the edge's own wavevector, the next band lies 0.09 eV lower. Among the states within 0.1 eV of the edge, that vertical distance falls to zero."], "on_the_method": {"known_error": "We have no test on bands as narrow as its holes', whose masses depend strongly on the functional, and whose real carriers often hop as small polarons."}}, "run_times": {"this_property": ["r²SCAN single point with band energies, 2 runs (11 atoms, 32 k-points): 10 s (bands at 1 k-point) and 42 s (bands at 63 k-points) on 4 vCPUs (Intel Xeon).", "r²SCAN single point with band energies, 4 runs (11 atoms, 32 k-points): from 15 s (bands at 114 k-points) to 31 s (bands at 320 k-points) on 16 vCPUs (Intel Xeon), summing to 93 s.", "BoltzTraP2, band interpolation and Boltzmann transport (11 atoms, 11 bands, 279 irreducible k-points): 7 s on 4 vCPUs (Intel Xeon).", "Together these used 29 vCPU-minutes."]}}